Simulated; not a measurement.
{"formula": "Ga5P3Te2S", "space_group": "Pmm2", "property": "dielectric response", "method": {"name": "r²SCAN perturbation theory, at 0 K", "program": "dft", "known_error": "In our tests against measurements, in r²SCAN, electronic permittivities of main-group and closed-shell compounds were typically 4% too high (65 crystals), and static ones under 20 were 4% off (85, mostly measured at room temperature)."}, "notes": ["In our tests on crystals that have gaps under 1.5 eV and no Pb or Bi, the electronic permittivity was up to 40% off.", "The indices and the reflectance, at normal incidence, hold well below the gap and above the vibrations, and the polarisability is by Clausius and Mossotti's relation. A single permittivity is a mean over directions, and the single index and the reflectance follow from the mean electronic permittivity. The principal indices are listed lowest first, and the birefringence is their spread.", "Tensors have x along a and y in the plane of a and b, and a Born tensor is that of the atom at its site's listed position, with a row for each direction of the field. An element's sites are numbered in the structure's order.", "The listed frequencies are harmonic, at Γ and transverse, with each degenerate set given once. Stability away from Γ wasn't calculated.", "The static permittivity is for a cell that keeps its shape, so it leaves out any part from a piezoelectric strain.", "The values leave out spin–orbit coupling."], "caution": "Some of these results are doubtful; see the notes after them.", "values": {"static_permittivity": 11.9, "electronic_permittivity": 9.14, "ionic_permittivity": 2.77, "refractive_index": 3.02, "principal_refractive_indices": [2.984, 3.04, 3.044], "birefringence": 0.06, "reflectance_below_the_gap": 0.253, "electronic_polarisability_Å3_per_formula_unit": 45.3, "static_permittivity_tensor": [[12.9, 0, 0], [0, 11.7, 0], [0, 0, 11.1]], "electronic_permittivity_tensor": [[9.24, 0, 0], [0, 9.27, 0], [0, 0, 8.91]], "born_charges_e": [{"site": "Ga1", "mean": 2.17, "tensor": [[2.26, 0, 0], [0, 2.04, 0], [0, 0, 2.2]]}, {"site": "Ga2", "mean": 2.59, "tensor": [[2.66, 0, 0], [0, 2.83, 0.6], [0, -0.59, 2.27]]}, {"site": "Ga3", "mean": 2.18, "tensor": [[2.25, 0, 0], [0, 2.0, -0.06], [0, 0.06, 2.29]]}, {"site": "P1", "mean": -2.27, "tensor": [[-2.3, 0, 0], [0, -2.07, 0], [0, 0, -2.43]]}, {"site": "P2", "mean": -2.1, "tensor": [[-2.26, 0, 0], [0, -2.09, -0.09], [0, 0.08, -1.96]]}, {"site": "Te", "mean": -1.49, "tensor": [[-2.06, 0, 0], [0, -0.89, -0.95], [0, -0.33, -1.52]]}, {"site": "S", "mean": -2.26, "tensor": [[-1.15, 0, 0], [0, -3.67, 0], [0, 0, -1.95]]}], "infrared_active_frequencies_cm-1": [61, 69, 87, 90, 94, 104, 105, 130, 144, 145, 183, 187, 199, 211, 218, 233, 323, 326, 336, 338, 342, 342, 352, 372, 375, 383], "permittivity_that_each_adds": [0.06, 0.0, 0.02, 0.37, 0.07, 0.0, 0.01, 0.0, 0.0, 0.1, 0.03, 0.44, 0.06, 0.04, 0.08, 0.01, 0.03, 0.1, 0.08, 0.32, 0.41, 0.22, 0.07, 0.19, 0.05, 0.0], "other_optical_frequencies_cm-1": [46, 93, 188, 334], "highest_polar_longitudinal_frequency_cm-1": 392}, "structure": {"cell": {"a": 3.966, "b": 11.694, "c": 5.599}, "sites": [["Ga", "1a", 0, 0, 0], ["Ga", "2g", 0, 0.3396, 0.0405], ["Ga", "2h", 0.5, 0.1565, 0.4978], ["P", "1c", 0.5, 0, 0.7597], ["P", "2g", 0, 0.1634, 0.2579], ["Te", "2h", 0.5, 0.3485, 0.7338], ["S", "1b", 0, 0.5, 0.2634]], "relaxed_in": "r²SCAN", "starting_structure": "a calculated one, made by putting other elements into a structure from the Materials Project or the Crystallography Open Database and relaxing it with the learned potential PET-OMat"}, "ground_state": {"method": "r²SCAN", "program": "dft", "energy_above_hull_meV_per_atom": 46, "magnetic_order": "none"}, "notes_on_the_results": {"notes": ["The k-mesh may be coarse for the vibrations. It wasn't refined further, since a small error in their forces would change the static permittivity by under 4%.", "The least direct gap is only 1.34 eV in r²SCAN, whose gaps are usually too narrow, so the electronic permittivity and the figures that grow with it may be too large. In our tests r²SCAN's ε∞ was 7% above measurement in GaAs, but 29% in Cu₂O, whose band edge has d states.", "Of the 2.77 that the ions add to the mean permittivity, 0.44 comes from the vibration at 187 cm⁻¹ (kinetic energy 61% Ga and 38% Te), 0.41 from that at 342 cm⁻¹ (69% P and 24% Ga) and 0.37 from that at 90 cm⁻¹ (93% S). The polar vibrations' mean frequency, weighted by what each adds and taken over inverse squares, is 173 cm⁻¹. That leaves out those under 90 cm⁻¹, which together add only 0.08.", "The lowest optical vibration's kinetic energy is 57% Te and 39% Ga, and the highest one's 39% P, 37% S and 23% Ga.", "The remaining notes are on the crystal's structure and ground state.", "Without spin–orbit coupling, a narrow gap in r²SCAN of a compound of Sb, Te, Hg or Tl can be too wide as well as too narrow."]}, "run_times": {"this_property": ["r²SCAN DFPT Γ-point phonons, permittivity and Born charges with their ground state (11 atoms, 100 k-points, 650-point k-mesh for the density and further k-points of its own for the field's response): 1.9 min on 16 vCPUs (AMD EPYC)."]}}